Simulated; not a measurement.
{"formula": "Ba2CrNbO6", "space_group": "P6_3/mmc", "property": "lattice thermal conductivity", "of": {"temperature_K": 600}, "method": {"name": "the phonons' Boltzmann equation with three-phonon, four-phonon and isotope scattering but none by spins, and wave-like tunnelling between branches, on forces from r²SCAN+U", "program": "The DFT code, phono3py 4.13 and FourPhonon 1.3, with our own scripts for the force constants", "known_error": "In our test of r²SCAN near 300 K on 44 crystals that are bonded in three dimensions, it lay typically 13% above single crystals' measured values and 50% above polycrystals', and one in ten was off by a factor of 2. None of those was a metal or a magnet, or held hydrogen."}, "notes": ["The crystal is taken as perfectly ordered, and any mixing of its elements on one kind of site, as in a solid solution, would usually lower the conductivity, and greatly if their masses differ widely.", "The conductivity is a mean over directions, for the perfect lattice as it is at 0 K, whether or not that survives to this temperature.", "The force constants were fitted to the forces in 18 randomly displaced supercells, with Born charges found by perturbation theory with PBEsol+U, on the crystal as relaxed in that, with a U of 2.8 eV on Cr.", "The strongest bonds set the cubic forces' share, which says little of a loosely held atom.", "The carriers' medians are weighted by the heat that each mode carries, and that of the free path needn't be the product of the other two. These medians follow whichever modes still carry the heat, so more scattering can raise them.", "Branches are counted from the lowest at each wavevector.", "The phonons' mesh has 147 wavevectors, and a listed mode's share of the heat is that of all its equivalent wavevectors together. The modes nearest Γ also stand for the longer waves that the mesh misses, so their shares, and those of the lowest frequencies, depend on the mesh.", "Tunnelling between branches is in the conductivity, and is left out of the shares of the heat and of the medians.", "The grains' walls are taken to scatter every phonon. The values by axis within one grain have the bulk crystal's tunnelling.", "An element's sites are numbered in the order in which the structure lists them.", "The heat capacity and the diffusivity too are the vibrations' alone.", "Wavevectors q are in the reciprocal axes of the conventional cell.", "The remaining notes are on the crystal's structure and ground state.", "In our tests on oxides, the gap in r²SCAN with a U missed measured ones by 0.5 eV on average, and was about as often too wide as too narrow.", "r²SCAN+U can choose the wrong magnetic order, or give one to a crystal that really has none."], "structure": {"cell": {"a": 5.749, "c": 18.842}, "sites": [["Ba", "2a", 0, 0, 0], ["Ba", "2c", "1/3", "2/3", 0.25], ["Ba", "4f", "1/3", "2/3", 0.6409], ["Cr", "4e", 0, 0, 0.183], ["Nb", "4f", "1/3", "2/3", 0.0644], ["O", "6g", 0.5, 0, 0], ["O", "6h", 0.8496, 0.6992, 0.25], ["O", "12k", 0.1696, 0.3392, 0.1212]], "relaxed_in": "r²SCAN+U (U = 1 eV on Cr)", "starting_structure": "a calculated one from the Materials Project"}, "values": {"conductivity_W_per_m_K": 2.8, "conductivity_by_axis_W_per_m_K": {"a": 2.8, "b": 2.8, "c": 2.7}, "isotopically_pure_conductivity_W_per_m_K": 2.8, "conductivity_in_100_nm_grains_W_per_m_K": 2.3, "conductivity_by_axis_within_one_100_nm_grain_W_per_m_K": {"a": 2.3, "b": 2.3, "c": 2.2}, "frequency_below_which_heat_is_carried_in_100_nm_grains_cm-1": {"50%": 68, "90%": 306}, "percent_of_heat_by_the_lowest_three_branches_in_100_nm_grains": 45, "lattice_thermal_diffusivity_mm2_per_s": 0.97, "isochoric_heat_capacity_MJ_per_m3_K": 2.88, "heat_carriers": {"median_free_path_nm": 34, "median_speed_km_per_s": 3.2, "median_lifetime_ps": 6.9, "percent_of_heat_capacity_that_carries_half_the_heat": 0.37}, "frequency_below_which_heat_is_carried_cm-1": {"50%": 60, "90%": 247}, "percent_of_heat_by_frequency_cm-1": {"0 to 50": 34, "50 to 100": 41, "100 to 150": 4, "150 to 200": 7, "200 to 250": 3, "250 to 300": 2, "300 to 350": 3, "350 to 400": 2, "over 400": 3}, "percent_of_heat_by_branch": {"1": 16, "2": 19, "3": 19, "4": 4, "5": 10, "6": 2, "7 to 120": 29}, "modes_that_carry_the_most_heat": [{"branch": 3, "at": "q = (1/7, 0, 0)", "equivalent_wavevectors": 6, "frequency_cm-1": 60, "speed_km_per_s": 5.6, "lifetime_ps": 10.0, "percent_of_heat": 9.9}, {"branch": 5, "at": "q = (1/7, 0, 1/3)", "equivalent_wavevectors": 12, "frequency_cm-1": 68, "speed_km_per_s": 5.1, "lifetime_ps": 6.9, "percent_of_heat": 9.0}, {"branch": 2, "at": "q = (1/7, 0, 1/3)", "equivalent_wavevectors": 12, "frequency_cm-1": 41, "speed_km_per_s": 3.2, "lifetime_ps": 13, "percent_of_heat": 7.1}, {"branch": 1, "at": "q = (1/7, 0, 1/3)", "equivalent_wavevectors": 12, "frequency_cm-1": 41, "speed_km_per_s": 3.3, "lifetime_ps": 11, "percent_of_heat": 6.0}, {"branch": 2, "at": "q = (1/7, 0, 0)", "equivalent_wavevectors": 6, "frequency_cm-1": 35, "speed_km_per_s": 3.4, "lifetime_ps": 15, "percent_of_heat": 5.7}, {"branch": 3, "at": "q = (0, 0, 1/3)", "equivalent_wavevectors": 2, "frequency_cm-1": 39, "speed_km_per_s": 6.4, "lifetime_ps": 22, "percent_of_heat": 5.6}, {"branch": 1, "at": "q = (1/7, 0, 0)", "equivalent_wavevectors": 6, "frequency_cm-1": 34, "speed_km_per_s": 3.4, "lifetime_ps": 13, "percent_of_heat": 4.7}, {"branch": 4, "at": "q = (1/7, 0, 1/3)", "equivalent_wavevectors": 12, "frequency_cm-1": 53, "speed_km_per_s": 2.8, "lifetime_ps": 8.2, "percent_of_heat": 2.1}], "heat_capacity_weighted_anharmonic_linewidth_percent_of_frequency": 3.7, "cubic_forces_at_classical_thermal_displacements_percent_of_harmonic": 19, "four_phonon_percent_of_heat_carrying_phonons_scattering": 9, "tunnelling_percent_of_conductivity": 25}, "ground_state": {"method": "r²SCAN+U", "program": "dft", "energy_above_hull_meV_per_atom": 0, "magnetic_order": "antiferromagnetic"}, "notes_on_the_results": {"notes": ["The forces are those of the antiferromagnetic state that was calculated, at 0 K. Its spins then have less symmetry than the crystal, so the fit averages the force constants over their domains, and misses the harmonic forces by 0.6%. Heat that the spins carry is left out, and so is their scattering of phonons. That scattering would lower the lattice's part, above all where the spins are disordered. In our test at 300 K, MnF₂, MnO and MnTe, and NiO and Fe₂O₃ with a U, came out at 0.7 to 1.4 times their measured conductivities, but Cr₂O₃ at 3.4 times.", "The conductivity would be 8% higher without four-phonon scattering, and unchanged in the relaxation-time approximation.", "Our own correction for the longest sound waves, which phono3py's mesh samples poorly, gives 15% of the conductivity.", "Tunnelling isn't calculated again for the mean values without four-phonon scattering, with one isotope of each element and in grains, but is held at 0.71 W/(m K).", "By the fitted force constants, the lowest optical mode at Γ is 55 cm⁻¹, moving the atoms mostly perpendicular to c, with 54% of its kinetic energy on Ba (30% on Ba1 and 25% on Ba3), 25% on Nb and 16% on O (12% on O3); and the lowest mode of the waves that double the cell, at A, is 32 cm⁻¹, moving the atoms mostly perpendicular to c, with 56% of its kinetic energy on Ba (28% on Ba3 and 15% on Ba1), 18% on Nb and 17% on O. Under 40 cm⁻¹ the fit can be off by tens of cm⁻¹, and can hide a weak instability.", "A separate calculation of its harmonic spectrum, by frozen waves, found no imaginary mode at its own wavevectors."]}, "run_times": {"this_property": ["Drawing of randomly displaced supercells: 6 s on 4 vCPUs (AMD EPYC).", "r²SCAN+U single point, 22 runs (spin-polarised): from 1.8 min (320 atoms, 1 k-point) to 7.1 min (400 atoms, 2 k-points) on 16 vCPUs (AMD EPYC), summing to 80 min.", "PBEsol+U single point, 2 runs (80 atoms, spin-polarised): 22 s (8 k-points) and 51 s (48 k-points) on 16 vCPUs (AMD EPYC).", "PBEsol+U relaxation (80 atoms, 8 k-points, spin-polarised, 8 steps): 44 s on 16 vCPUs (AMD EPYC).", "PBEsol+U single point with band energies, 3 runs (80 atoms, 48 k-points, spin-polarised): from 2.0 min (bands at 7 k-points) to 2.1 min (bands at 40 k-points) on 16 vCPUs (AMD EPYC), summing to 6.0 min.", "PBEsol+U DFPT permittivity and Born charges with their ground state (80 atoms, 16 k-points, 64-point k-mesh for the field's response in a reduced basis, spin-polarised): 69 min on 32 vCPUs (Intel Xeon).", "phono3py and FourPhonon, phonon Boltzmann transport with three-phonon scattering and randomly sampled four-phonon processes, after a fit of force constants to given forces (40 atoms, 147 three-phonon q-points): 7.0 min on 16 vCPUs (AMD EPYC).", "Together these used 62 vCPU-hours."]}}